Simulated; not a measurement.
{"material": "amorphous Nb₀.₉Hf₀.₁O₂.₁N₀.₂₃ on Si", "family": "amorphous insulators on silicon, germanium and other cubic channels", "design": {"channel": "Si", "host": "Nb", "guest": "Hf", "share": 0.1, "nitrogen": 0.1}, "what": "one periodic stack of amorphous Nb₀.₉Hf₀.₁O₂.₁N₀.₂₃ and Si(001), with two interfaces", "formula": "Hf3Nb29N9O81Si88", "method": "A stack is periodic, with two abrupt interfaces on Si(001), and has no native oxide, interlayer, hydrogen or fixed charge. The insulator has just enough extra anions to take the electrons of the faces' cut bonds. The insulator was melted and quenched between the faces by the learned potential PET-MAD, with every mass set to 25 u, under restraints that keep the channel whole, its back bonds free of anions, the anions apart and the film unpolarised. Then r²SCAN relaxed it for up to about eight steps at one k-point, with the channel's inner planes held, and lined up the two sides by the potentials at their atoms. The insulator's edges are medians over 6 cells of the glass alone, which PET-MAD quenched and r²SCAN relaxed. They are from PBE0 with 1/ε∞ of exact exchange, in one snapshot of PET-MAD's zero-point and 300 K vibrations. The channel's edges are HSE06's at r²SCAN's lattice, with the valence edge raised as spin–orbit coupling raises r²SCAN's. The code is our DFT code, but for the channel's lattice and spin–orbit shift and the glass's ε∞, which are VASP's.", "check_against_measurements": {"summary": "This method failed its check, against internal photoemission from one group on 12 channels and photoemission from seven groups on silicon. Between channels, a change in the insulator's conduction edge over the channel's valence edge was 0.68 eV off (root mean square), where 0.5 was allowed and predicting no change gives 0.70. A change of insulator was 0.69 eV off for electrons, against 0.64, and 0.87 for holes, against 0.92. Without silica, both were about twice as far off as predicting no change. Against internal photoemission, the conduction edges of insulators other than silica lay 0.5 eV too low on silicon, on average, and 0.5 eV too high on germanium. Barriers for holes were 0.7 eV too high on average, and Al₂O₃'s and HfO₂'s on silicon 0.9 to 2.3 eV too high. Nine of the alloy channels weren't compared, SiGe among them. The channel's gap, which the barrier for electrons subtracts, is unchecked, as are the density, the permittivity and the bonds.", "properties": {}}, "caveats": ["The potential feels no long-range field, and it sets where the ions near the interface end up, and so the interface's dipole. Melting eight pairs again in r²SCAN moved their mean barriers by up to 0.7 eV, and the standard errors leave that out.", "A stack has a gap if r²SCAN gives it over 0.3 eV at its one k-point. The others are averaged in, and the mean is unsound if they are the majority.", "By our own rule, a cell is partly crystallised if its cations' strongest Bragg peak is over half a perfect crystal's. Glassy ones have 0.15 to 0.4 of it, and some lie between.", "The hybrid's gaps of these glasses can miss those of real films by about 2 eV either way. Silica's is 9.9 eV against a measured 8.9 (Afanas'ev and Stesmans, 2000)."], "this_stack": {"electron_barrier_ev": null, "hole_barrier_ev": null, "r2scan_gap_at_one_k_point_ev": 0.01}, "mean_of_all_stacks": {"electron_barrier_ev": null, "hole_barrier_ev": null, "percent_with_a_gap": 10.0}, "partly_crystallised": false, "strongest_bragg_peak_of_the_cations": 0.288, "mean_atom_of_the_channel_faces": {"bonds_to_insulator_anions": 2.0, "bonds_to_insulator_cations": 0.0, "bonds_along_the_face": 0.0, "share_with_under_four_bonds": 0.0}, "largest_force_left_ev_angstrom": 1.253, "quench_ps": 13.8, "structure_from_learned_potential": {"lattice_angstrom": [[10.88, 0.0, 0.0], [0.0, 10.88, 0.0], [0.0, 0.0, 36.551]], "sites_fractional": [["Si", 0.9697, 0.9819, 0.3719], ["Si", 0.2671, 0.2821, 0.3712], ["Si", 0.0094, 0.5272, 0.3705], ["Si", 0.2309, 0.7157, 0.3721], ["Si", 0.5214, 0.0198, 0.3759], ["Si", 0.7186, 0.2357, 0.372], ["Si", 0.4886, 0.4707, 0.3715], ["Si", 0.7783, 0.763, 0.3721], ["Si", 0.1198, 0.3803, 0.3349], ["Si", 0.3739, 0.1244, 0.3378], ["Si", 0.1259, 0.8744, 0.338], ["Si", 0.3791, 0.6184, 0.3356], ["Si", 0.6195, 0.3684, 0.331], ["Si", 0.8669, 0.1269, 0.3357], ["Si", 0.625, 0.8733, 0.3382], ["Si", 0.878, 0.6316, 0.3307], ["Si", 0.9977, 0.249, 0.2987], ["Si", 0.2496, 0.9996, 0.2997], ["Si", 0.0058, 0.7557, 0.2966], ["Si", 0.2497, 0.5, 0.2974], ["Si", 0.4936, 0.2437, 0.2966], ["Si", 0.7462, 0.998, 0.2983], ["Si", 0.5007, 0.7504, 0.2993], ["Si", 0.7493, 0.4995, 0.2973], ["Si", 0.125, 0.125, 0.2604], ["Si", 0.375, 0.375, 0.2604], ["Si", 0.125, 0.625, 0.2604], ["Si", 0.375, 0.875, 0.2604], ["Si", 0.625, 0.125, 0.2604], ["Si", 0.875, 0.375, 0.2604], ["Si", 0.625, 0.625, 0.2604], ["Si", 0.875, 0.875, 0.2604], ["Si", 0.0, 0.0, 0.2232], ["Si", 0.25, 0.25, 0.2232], ["Si", 0.0, 0.5, 0.2232], ["Si", 0.25, 0.75, 0.2232], ["Si", 0.5, 0.0, 0.2232], ["Si", 0.75, 0.25, 0.2232], ["Si", 0.5, 0.5, 0.2232], ["Si", 0.75, 0.75, 0.2232], ["Si", 0.125, 0.375, 0.186], ["Si", 0.375, 0.125, 0.186], ["Si", 0.125, 0.875, 0.186], ["Si", 0.375, 0.625, 0.186], ["Si", 0.625, 0.375, 0.186], ["Si", 0.875, 0.125, 0.186], ["Si", 0.625, 0.875, 0.186], ["Si", 0.875, 0.625, 0.186], ["Si", 0.0, 0.25, 0.1488], ["Si", 0.25, 0.0, 0.1488], ["Si", 0.0, 0.75, 0.1488], ["Si", 0.25, 0.5, 0.1488], ["Si", 0.5, 0.25, 0.1488], ["Si", 0.75, 0.0, 0.1488], ["Si", 0.5, 0.75, 0.1488], ["Si", 0.75, 0.5, 0.1488], ["Si", 0.125, 0.125, 0.1116], ["Si", 0.375, 0.375, 0.1116], ["Si", 0.125, 0.625, 0.1116], ["Si", 0.375, 0.875, 0.1116], ["Si", 0.625, 0.125, 0.1116], ["Si", 0.875, 0.375, 0.1116], ["Si", 0.625, 0.625, 0.1116], ["Si", 0.875, 0.875, 0.1116], ["Si", 0.9935, 0.0041, 0.0722], ["Si", 0.2434, 0.2538, 0.0756], ["Si", 0.9967, 0.5066, 0.0734], ["Si", 0.2406, 0.7538, 0.0728], ["Si", 0.4992, 0.0039, 0.0757], ["Si", 0.7455, 0.2497, 0.0726], ["Si", 0.4995, 0.5017, 0.074], ["Si", 0.7502, 0.75, 0.0735], ["Si", 0.1146, 0.3722, 0.038], ["Si", 0.3686, 0.1269, 0.0406], ["Si", 0.1123, 0.8787, 0.0329], ["Si", 0.3693, 0.6248, 0.0378], ["Si", 0.6224, 0.3778, 0.0351], ["Si", 0.8631, 0.124, 0.0329], ["Si", 0.623, 0.8802, 0.0389], ["Si", 0.8737, 0.6301, 0.0337], ["Si", 0.9732, 0.2706, 0.9977], ["Si", 0.2687, 0.9873, 0.0014], ["Si", 0.9645, 0.7811, 0.9919], ["Si", 0.2617, 0.4765, 0.0029], ["Si", 0.467, 0.2682, 0.0023], ["Si", 0.7456, 0.9802, 0.9939], ["Si", 0.4738, 0.7786, 0.005], ["Si", 0.7729, 0.4784, 0.9978], ["O", 0.7283, 0.7512, 0.7371], ["O", 0.8265, 0.114, 0.8404], ["Nb", 0.3004, 0.7518, 0.7044], ["Nb", 0.2471, 0.5017, 0.6666], ["O", 0.5347, 0.7475, 0.9661], ["O", 0.0148, 0.058, 0.4079], ["O", 0.2289, 0.7844, 0.8275], ["O", 0.3845, 0.4041, 0.8709], ["O", 0.7528, 0.3211, 0.4062], ["Nb", 0.5496, 0.5376, 0.8454], ["O", 0.5715, 0.5056, 0.4062], ["O", 0.2586, 0.1657, 0.4797], ["O", 0.5763, 0.3588, 0.8332], ["O", 0.2059, 0.335, 0.9172], ["O", 0.9865, 0.46, 0.6013], ["Nb", 0.3099, 0.2504, 0.7256], ["N", 0.8725, 0.3741, 0.9857], ["O", 0.3227, 0.062, 0.5487], ["O", 0.4526, 0.6849, 0.7327], ["O", 0.8739, 0.8735, 0.3842], ["Nb", 0.2762, 0.4881, 0.9163], ["N", 0.939, 0.8553, 0.875], ["Nb", 0.4382, 0.2445, 0.8591], ["O", 0.08, 0.4765, 0.6656], ["O", 0.364, 0.1551, 0.8988], ["O", 0.6243, 0.1258, 0.3849], ["O", 0.4956, 0.1957, 0.9637], ["O", 0.1864, 0.1461, 0.7058], ["O", 0.685, 0.7569, 0.8988], ["O", 0.1218, 0.6197, 0.3829], ["O", 0.42, 0.9332, 0.8334], ["O", 0.434, 0.5331, 0.932], ["O", 0.2122, 0.53, 0.9639], ["Nb", 0.1294, 0.1288, 0.4421], ["O", 0.1297, 0.2792, 0.5583], ["O", 0.3482, 0.1868, 0.8204], ["O", 0.6633, 0.978, 0.6948], ["Nb", 0.8313, 0.8461, 0.7722], ["Nb", 0.1056, 0.0572, 0.6647], ["O", 0.8182, 0.3661, 0.8381], ["Nb", 0.8242, 0.4593, 0.8807], ["O", 0.2089, 0.971, 0.4395], ["Nb", 0.113, 0.3445, 0.6045], ["O", 0.7466, 0.6769, 0.4064], ["O", 0.2055, 0.7897, 0.744], ["O", 0.9016, 0.3627, 0.909], ["Hf", 0.59, 0.6259, 0.9314], ["N", 0.9858, 0.7886, 0.7805], ["Hf", 0.1605, 0.1419, 0.5224], ["O", 0.4278, 0.5641, 0.8036], ["O", 0.3714, 0.8503, 0.4962], ["O", 0.6506, 0.4726, 0.6859], ["Hf", 0.171, 0.1626, 0.9282], ["O", 0.9233, 0.6574, 0.6863], ["O", 0.0293, 0.1554, 0.4827], ["Nb", 0.7116, 0.2332, 0.8205], ["Nb", 0.8089, 0.0697, 0.7065], ["Nb", 0.1778, 0.8122, 0.6249], ["N", 0.8492, 0.0067, 0.7512], ["Nb", 0.5734, 0.8491, 0.717], ["O", 0.273, 0.9914, 0.7765], ["Nb", 0.1472, 0.8604, 0.791], ["O", 0.0294, 0.7292, 0.6151], ["O", 0.2973, 0.7477, 0.4118], ["N", 0.2665, 0.6735, 0.6539], ["O", 0.5942, 0.1701, 0.8893], ["O", 0.7087, 0.5489, 0.9632], ["Nb", 0.3662, 0.8315, 0.8719], ["Nb", 0.5287, 0.0791, 0.9265], ["Nb", 0.9635, 0.0178, 0.8561], ["N", 0.0216, 0.7439, 0.9491], ["O", 0.7602, 0.8618, 0.8204], ["Nb", 0.062, 0.7386, 0.9019], ["O", 0.1945, 0.2444, 0.4089], ["O", 0.5702, 0.1299, 0.8183], ["O", 0.0933, 0.2136, 0.6363], ["O", 0.1712, 0.5956, 0.8917], ["O", 0.5344, 0.9301, 0.7618], ["Nb", 0.7453, 0.6199, 0.691], ["O", 0.5365, 0.4217, 0.7472], ["N", 0.9469, 0.0311, 0.6756], ["O", 0.7306, 0.2681, 0.7723], ["O", 0.2134, 0.8388, 0.8973], ["O", 0.6639, 0.0166, 0.9564], ["N", 0.4632, 0.9597, 0.4156], ["O", 0.2885, 0.3796, 0.7592], ["O", 0.3433, 0.356, 0.6859], ["O", 0.7904, 0.5815, 0.6369], ["O", 0.9108, 0.6198, 0.878], ["Nb", 0.7869, 0.7485, 0.8601], ["O", 0.2527, 0.0454, 0.961], ["Nb", 0.3503, 0.8776, 0.4419], ["O", 0.8037, 0.5061, 0.7355], ["O", 0.4599, 0.9268, 0.9063], ["Nb", 0.7019, 0.3783, 0.7283], ["O", 0.3759, 0.3774, 0.3831], ["O", 0.0501, 0.2015, 0.9655], ["O", 0.1335, 0.9517, 0.5241], ["O", 0.2809, 0.8021, 0.5822], ["O", 0.421, 0.8755, 0.6935], ["Nb", 0.4046, 0.5228, 0.7558], ["Nb", 0.7504, 0.4987, 0.4214], ["O", 0.361, 0.3684, 0.9911], ["O", 0.628, 0.7319, 0.6768], ["O", 0.9272, 0.4916, 0.4052], ["Nb", 0.9563, 0.5915, 0.6393], ["O", 0.0645, 0.0, 0.816], ["O", 0.0625, 0.098, 0.8889], ["O", 0.6488, 0.4898, 0.8923], ["O", 0.4552, 0.6806, 0.8719], ["O", 0.371, 0.881, 0.9946], ["O", 0.4337, 0.1581, 0.7443], ["O", 0.2591, 0.4261, 0.6171], ["N", 0.6897, 0.6163, 0.8318], ["O", 0.1369, 0.9794, 0.6158], ["Nb", 0.2867, 0.9044, 0.5388], ["O", 0.7712, 0.2433, 0.7018], ["Nb", 0.4276, 0.0404, 0.7914], ["O", 0.8518, 0.8794, 0.9825], ["O", 0.1862, 0.8856, 0.6751], ["O", 0.7545, 0.4992, 0.4677], ["O", 0.2715, 0.5666, 0.7171]]}, "structure_after_r2scan": {"lattice_angstrom": [[10.88, 0.0, 0.0], [0.0, 10.88, 0.0], [0.0, 0.0, 36.551]], "sites_fractional": [["Si", 0.9718, 0.9804, 0.3723], ["Si", 0.2703, 0.2803, 0.3717], ["Si", 0.0097, 0.5273, 0.3713], ["Si", 0.2325, 0.7124, 0.3713], ["Si", 0.5238, 0.021, 0.3747], ["Si", 0.7198, 0.236, 0.3722], ["Si", 0.4887, 0.4705, 0.3713], ["Si", 0.7794, 0.7636, 0.3724], ["Si", 0.1198, 0.3783, 0.3359], ["Si", 0.375, 0.1249, 0.3374], ["Si", 0.1276, 0.8738, 0.3383], ["Si", 0.3801, 0.6171, 0.3347], ["Si", 0.6211, 0.3685, 0.331], ["Si", 0.8691, 0.1271, 0.3362], ["Si", 0.6266, 0.8728, 0.3378], ["Si", 0.8784, 0.6311, 0.3311], ["Si", 0.9983, 0.249, 0.2989], ["Si", 0.25, 0.9996, 0.2996], ["Si", 0.0061, 0.7555, 0.297], ["Si", 0.2487, 0.4981, 0.2978], ["Si", 0.4945, 0.2446, 0.2966], ["Si", 0.7478, 0.9986, 0.2986], ["Si", 0.5013, 0.7506, 0.2991], ["Si", 0.7498, 0.5, 0.2974], ["Si", 0.125, 0.125, 0.2604], ["Si", 0.375, 0.375, 0.2604], ["Si", 0.125, 0.625, 0.2604], ["Si", 0.375, 0.875, 0.2604], ["Si", 0.625, 0.125, 0.2604], ["Si", 0.875, 0.375, 0.2604], ["Si", 0.625, 0.625, 0.2604], ["Si", 0.875, 0.875, 0.2604], ["Si", 0.0, 0.0, 0.2232], ["Si", 0.25, 0.25, 0.2232], ["Si", 0.0, 0.5, 0.2232], ["Si", 0.25, 0.75, 0.2232], ["Si", 0.5, 0.0, 0.2232], ["Si", 0.75, 0.25, 0.2232], ["Si", 0.5, 0.5, 0.2232], ["Si", 0.75, 0.75, 0.2232], ["Si", 0.125, 0.375, 0.186], ["Si", 0.375, 0.125, 0.186], ["Si", 0.125, 0.875, 0.186], ["Si", 0.375, 0.625, 0.186], ["Si", 0.625, 0.375, 0.186], ["Si", 0.875, 0.125, 0.186], ["Si", 0.625, 0.875, 0.186], ["Si", 0.875, 0.625, 0.186], ["Si", 0.0, 0.25, 0.1488], ["Si", 0.25, 0.0, 0.1488], ["Si", 0.0, 0.75, 0.1488], ["Si", 0.25, 0.5, 0.1488], ["Si", 0.5, 0.25, 0.1488], ["Si", 0.75, 0.0, 0.1488], ["Si", 0.5, 0.75, 0.1488], ["Si", 0.75, 0.5, 0.1488], ["Si", 0.125, 0.125, 0.1116], ["Si", 0.375, 0.375, 0.1116], ["Si", 0.125, 0.625, 0.1116], ["Si", 0.375, 0.875, 0.1116], ["Si", 0.625, 0.125, 0.1116], ["Si", 0.875, 0.375, 0.1116], ["Si", 0.625, 0.625, 0.1116], ["Si", 0.875, 0.875, 0.1116], ["Si", 0.996, 0.0023, 0.0732], ["Si", 0.2457, 0.2508, 0.0753], ["Si", 0.9976, 0.5048, 0.0734], ["Si", 0.2436, 0.7517, 0.0739], ["Si", 0.501, 0.0032, 0.0763], ["Si", 0.7446, 0.2516, 0.073], ["Si", 0.501, 0.4997, 0.0743], ["Si", 0.7531, 0.7477, 0.0739], ["Si", 0.1139, 0.3681, 0.038], ["Si", 0.3729, 0.1236, 0.04], ["Si", 0.1198, 0.8779, 0.0347], ["Si", 0.3704, 0.6226, 0.0389], ["Si", 0.6235, 0.3803, 0.0339], ["Si", 0.8635, 0.1217, 0.0355], ["Si", 0.6266, 0.8801, 0.0403], ["Si", 0.8765, 0.6292, 0.0328], ["Si", 0.9661, 0.2666, 0.0005], ["Si", 0.2784, 0.9774, 0.0022], ["Si", 0.9755, 0.7814, 0.995], ["Si", 0.2645, 0.472, 0.0052], ["Si", 0.4713, 0.2665, 0.0028], ["Si", 0.756, 0.9774, 0.997], ["Si", 0.4815, 0.7728, 0.0078], ["Si", 0.7764, 0.4778, 0.9966], ["O", 0.7749, 0.7358, 0.7417], ["O", 0.8535, 0.1003, 0.8469], ["Nb", 0.3505, 0.74, 0.7058], ["Nb", 0.2994, 0.4856, 0.6679], ["O", 0.5619, 0.7254, 0.9734], ["O", 0.0187, 0.0552, 0.4084], ["O", 0.2719, 0.7851, 0.8301], ["O", 0.3855, 0.3951, 0.8743], ["O", 0.7539, 0.3215, 0.4064], ["Nb", 0.5795, 0.5312, 0.8467], ["O", 0.5709, 0.5067, 0.406], ["O", 0.2844, 0.1388, 0.477], ["O", 0.5907, 0.3522, 0.8361], ["O", 0.2362, 0.3134, 0.9258], ["O", 0.0395, 0.4366, 0.6056], ["Nb", 0.3618, 0.2402, 0.7273], ["N", 0.8629, 0.3624, 0.9835], ["O", 0.3609, 0.0428, 0.5467], ["O", 0.5049, 0.6759, 0.736], ["O", 0.8748, 0.8737, 0.3849], ["Nb", 0.2855, 0.4751, 0.9209], ["N", 0.9743, 0.8293, 0.8781], ["Nb", 0.4541, 0.2457, 0.862], ["O", 0.1322, 0.4583, 0.6708], ["O", 0.3931, 0.143, 0.8997], ["O", 0.6254, 0.1265, 0.3851], ["O", 0.5087, 0.1989, 0.9634], ["O", 0.239, 0.1348, 0.7074], ["O", 0.7067, 0.7598, 0.9001], ["O", 0.1222, 0.6197, 0.3833], ["O", 0.4647, 0.9282, 0.8362], ["O", 0.436, 0.5416, 0.935], ["O", 0.2116, 0.5238, 0.9662], ["Nb", 0.1419, 0.1148, 0.4416], ["O", 0.1812, 0.2603, 0.5583], ["O", 0.3871, 0.1769, 0.8212], ["O", 0.7158, 0.9666, 0.6989], ["Nb", 0.8834, 0.8293, 0.7754], ["Nb", 0.156, 0.0426, 0.6678], ["O", 0.81, 0.3454, 0.868], ["Nb", 0.8431, 0.449, 0.9093], ["O", 0.2094, 0.9529, 0.4384], ["Nb", 0.1667, 0.3237, 0.6047], ["O", 0.7463, 0.6792, 0.407], ["O", 0.2589, 0.7782, 0.7457], ["O", 0.9768, 0.3733, 0.9181], ["Hf", 0.5934, 0.6334, 0.9297], ["N", 0.0386, 0.771, 0.7799], ["Hf", 0.1958, 0.1226, 0.5211], ["O", 0.4475, 0.5637, 0.8072], ["O", 0.3916, 0.8369, 0.4933], ["O", 0.7003, 0.4606, 0.6977], ["Hf", 0.1604, 0.1544, 0.9332], ["O", 0.976, 0.6466, 0.6894], ["O", 0.0554, 0.1404, 0.4852], ["Nb", 0.7417, 0.2308, 0.8344], ["Nb", 0.8568, 0.0603, 0.7125], ["Nb", 0.2191, 0.7947, 0.6258], ["N", 0.8978, 0.993, 0.7563], ["Nb", 0.6247, 0.8341, 0.7198], ["O", 0.3163, 0.9841, 0.779], ["Nb", 0.1951, 0.8569, 0.7921], ["O", 0.072, 0.7055, 0.6179], ["O", 0.3066, 0.7391, 0.4099], ["N", 0.3103, 0.6587, 0.6556], ["O", 0.6192, 0.1725, 0.8884], ["O", 0.7404, 0.5369, 0.9539], ["Nb", 0.3989, 0.8301, 0.8746], ["Nb", 0.5504, 0.0825, 0.9273], ["Nb", 0.9863, 0.9911, 0.8564], ["N", 0.0437, 0.742, 0.9538], ["O", 0.8254, 0.8535, 0.8246], ["Nb", 0.0934, 0.73, 0.9073], ["O", 0.2042, 0.2369, 0.41], ["O", 0.6187, 0.1206, 0.815], ["O", 0.1492, 0.1959, 0.6375], ["O", 0.1786, 0.5761, 0.8943], ["O", 0.5785, 0.9183, 0.7639], ["Nb", 0.7987, 0.6041, 0.696], ["O", 0.5928, 0.424, 0.7588], ["N", 0.9984, 0.027, 0.6817], ["O", 0.7924, 0.2992, 0.7907], ["O", 0.2481, 0.8234, 0.9009], ["O", 0.6802, 0.0201, 0.9586], ["N", 0.4646, 0.9576, 0.4137], ["O", 0.3401, 0.37, 0.7604], ["O", 0.4008, 0.3434, 0.6878], ["O", 0.8439, 0.5394, 0.6448], ["O", 0.9122, 0.5992, 0.8894], ["Nb", 0.8141, 0.7271, 0.8638], ["O", 0.2503, 0.0364, 0.962], ["Nb", 0.3586, 0.8687, 0.4402], ["O", 0.8683, 0.5006, 0.7422], ["O", 0.4882, 0.9217, 0.9102], ["Nb", 0.7609, 0.3758, 0.7418], ["O", 0.3768, 0.3777, 0.3837], ["O", 0.0376, 0.1857, 0.9689], ["O", 0.1647, 0.9342, 0.5257], ["O", 0.3159, 0.7884, 0.5826], ["O", 0.4765, 0.857, 0.6938], ["Nb", 0.4517, 0.517, 0.7595], ["Nb", 0.7495, 0.4999, 0.4211], ["O", 0.3657, 0.3672, 0.9918], ["O", 0.6888, 0.7182, 0.6794], ["O", 0.9282, 0.4939, 0.4064], ["Nb", 0.0088, 0.5669, 0.6444], ["O", 0.0951, 0.9831, 0.8176], ["O", 0.0761, 0.0766, 0.8903], ["O", 0.6396, 0.4909, 0.894], ["O", 0.4864, 0.6799, 0.8763], ["O", 0.3815, 0.8727, 0.9922], ["O", 0.4853, 0.148, 0.746], ["O", 0.3081, 0.4099, 0.6188], ["N", 0.7169, 0.6155, 0.8317], ["O", 0.167, 0.958, 0.6189], ["Nb", 0.32, 0.8865, 0.5378], ["O", 0.82, 0.2327, 0.7174], ["Nb", 0.4795, 0.0318, 0.7934], ["O", 0.8635, 0.8792, 0.9845], ["O", 0.2386, 0.8711, 0.6765], ["O", 0.7487, 0.5, 0.4676], ["O", 0.3289, 0.5563, 0.7178]]}, "definitions": "The barrier for holes is the channel's valence edge less the insulator's, and that for electrons is the insulator's conduction edge less the channel's. By our own rule, the glass's valence edge passes over one filled level for every 20 anions, which in oxides usually puts it 0.2 to 0.7 eV under the highest, and with nitrogen can put it further. Its conduction edge passes over up to as many empty levels that are spread over fewer than ten atoms.", "notes_on_the_results": {"why_null": "Most of this design's stacks have no gap, so charge can cross their interfaces and pin the line-up. The mean barriers are left null, as are those of each stack with no gap."}, "run_times": ["r²SCAN and HSE06 on the channel's crystal in our DFT code (8 atoms): 26 s on 16 vCPUs (Intel Xeon).", "melt, quench and vibrations of the glass with PET-MAD, 6 runs (100 atoms): 1,738 to 2,160 s each on 4 vCPUs (AMD EPYC).", "r²SCAN relaxation of the glass in our DFT code, 6 runs (100 atoms): 207 to 495 s each on 16 vCPUs (AMD EPYC, Intel Xeon).", "levels of the glass in our DFT code, once with HSE06 and twice with dielectric-dependent PBE0, 6 runs (100 atoms): 319 to 639 s each on 16 vCPUs (AMD EPYC, Intel Xeon).", "melt and quench of the insulator on the channel with PET-MAD, 10 runs (210 atoms): 904 to 1,670 s each on 16 vCPUs (AMD EPYC).", "r²SCAN relaxation of the stack in our DFT code, 10 runs (210 atoms): 156 to 419 s each on 16 vCPUs (AMD EPYC, Intel Xeon)."]}